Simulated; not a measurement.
{"material": "amorphous Al₃O₃N", "defect": "electrons trapped by the film itself, singly and as a closed-shell pair", "method": "These results are calculated by density functional theory, in the hybrid HSE06 unless a key names another functional. The film is modelled by 6 periodic cells, with no surface, which were chosen from 12 for a low energy and a wide gap. First the learned potential PET-MAD-S 1.6 quenched them from the melt at about 60 K/ps, with springs to keep hot anions from pairing. r²SCAN then aged each by keeping whichever of over 100 local disturbances lowered it, and r²SCAN+rVV10 relaxed it to zero stress. Plain r²SCAN then relaxed its atoms once more. Each site is one cell, with the deepest trap that was found in it at each charge. A pair can lie elsewhere than a single carrier, or switch several bonds, so U needn't be one trap's. Our plane-wave PAW DFT code relaxed each charge at fixed volume and spin, first in r²SCAN (500 eV) from distorted starts and from the neighbouring charges' structures, and then in HSE06 (450 eV) from the best of those, at the k-point (¼, ¼, ¼), with Γ too for the band edges. Spin–orbit coupling and zero-point motion are left out. Charged cells have Kumagai and Oba's correction, and vertical levels that of Gake et al., both in our own code, with the film's dielectric constants from perturbation theory in r²SCAN, at Γ in one to three of its cells.", "known_error": "In our tests, mostly on vacancies, H and main-group guests in oxides and nitrides, a site's thermodynamic level in HSE06 moved by 0.05 eV in VASP at the same structures (root mean square), by 0.2 in a cell four times as large, and by 0.2 with 60% more starts, which moved a mean of six sites by 0.1. Most hardly moved, and a few by 1 eV or more. Those starts moved HSE06's vertical levels by 0.4 eV, and formation energies in both HSE06 and r²SCAN by 0.2, apart from two sites in Si₃N₄. Where we compared them, HSE06's gaps of such cells lay from about 1.5 eV under measured ones (SiO₂ and AlN) to about 1 over (Nb₂O₅), so whether a level near an edge is in a real film's gap isn't settled.", "check_against_measurements": "We found no measured level of an identified defect in an amorphous nitride. In HSE06, eleven vertical levels in amorphous oxides were 0.9 eV from measured absorption, photoemission and detrapping energies (root mean square), which misses our bar of 0.6, though an absorption also has the attraction that these leave out. The error in a change was 1.2 eV, against 2.1 for predicting none. HSE06's thermodynamic levels in two silicate glasses failed against redox potentials in melts: under 80% of pairs were in order, and changes were worse than predicting none. A melt compensates each charge and these cells don't, and the errors follow the defect's charge, by about 1 eV for each unit.", "definitions": "A level is the Fermi level at which two relaxed charges are equal in energy, whatever barrier lies between them. A vertical level keeps the atoms of its first charge, and has no attraction between electron and hole. Each method's edges are its own highest filled and lowest empty levels of the same cell with nothing added. They can be tail states, and they and the film's own traps can lie on the miscoordinated atoms that a fast quench leaves. U is the level at which a charge gains an electron less that at which it loses one. A carrier counts as spread if under about half of it lies in a sphere of 15 atoms' volume. So small a cell can't hold a shallow, hydrogen-like state. A state with no unpaired electron is spin-restricted. Each method has its own state of each charge, which is the lowest that it found, except that one with a spread carrier has to be 0.7 eV lower to count. Charges that weren't tried can be lower, as the film itself can trap further carriers. A bond is any contact within 0.45 Å of the covalent radii's sum that no third atom bridges at over 80°. An atom's spin or share is that in its Voronoi cell.", "charges_tried": ["0", "−1", "−2"], "site": "3 of 6", "the_host_cells_atoms_by_number_of_bonds_in_r2scan": {"Al": {"4": 30, "5": 18}, "N": {"4": 16}, "O": {"2": 2, "3": 42, "4": 4}}, "structure_before_relaxing_made_from_the_r2scan_host": {"lattice_angstrom": [[10.847, -0.147, 0.051], [-0.147, 10.408, 0.004], [0.052, 0.003, 10.588]], "positions_angstrom": {"Al1": [5.86, 2.33, 2.82], "Al2": [1.14, 2.17, 2.41], "Al3": [4.69, 9.88, 2.21], "Al4": [3.04, 9.25, 5.79], "Al5": [9.18, 1.27, 5.56], "Al6": [9.52, 7.9, 7.76], "Al7": [4.68, 2.75, 0.03], "Al8": [5.92, 0.43, 5.23], "Al9": [10.06, 4.05, 5.0], "Al10": [2.42, 0.37, 0.4], "Al11": [1.99, 4.56, 0.81], "Al12": [1.47, 9.47, 2.86], "Al13": [9.42, 0.14, 8.49], "Al14": [7.47, 4.76, 3.58], "Al15": [8.58, 6.96, 5.3], "Al16": [4.9, 5.18, 2.05], "Al17": [6.89, 4.05, 8.96], "Al18": [5.64, 7.98, 4.81], "Al19": [2.44, 7.37, 8.73], "Al20": [6.34, 5.87, 6.72], "Al21": [0.89, 0.47, 5.05], "Al22": [10.2, 4.46, 2.13], "Al23": [5.68, 1.52, 8.08], "Al24": [4.37, 9.82, 9.83], "Al25": [8.96, 5.16, 7.71], "Al26": [10.89, 2.48, 7.29], "Al27": [6.15, 7.39, 1.9], "Al28": [7.28, 9.1, 10.59], "Al29": [8.81, 2.18, 2.23], "Al30": [2.03, 5.33, 3.52], "Al31": [9.88, 5.41, 10.22], "Al32": [7.65, 1.55, 0.05], "Al33": [7.11, 3.13, 5.82], "Al34": [10.86, 2.39, 10.4], "Al35": [1.05, 7.64, 5.66], "Al36": [4.49, 4.1, 4.77], "Al37": [3.51, 6.43, 6.39], "Al38": [8.67, 9.84, 3.88], "Al39": [9.2, 7.65, 2.17], "Al40": [1.35, 4.98, 6.85], "Al41": [6.47, 8.73, 7.71], "Al42": [3.14, 1.87, 6.47], "Al43": [3.14, 7.53, 0.86], "Al44": [1.42, 9.88, 8.01], "Al45": [0.61, 7.22, 1.1], "Al46": [10.03, 10.27, 1.04], "Al47": [3.24, 3.97, 8.44], "Al48": [5.34, 6.79, 9.55], "N49": [9.84, 6.17, 1.33], "N50": [2.04, 6.25, 1.81], "N51": [10.41, 4.31, 6.87], "N52": [2.11, 8.34, 7.2], "N53": [4.8, 6.65, 0.9], "N54": [2.94, 9.36, 1.62], "N55": [2.71, 5.7, 8.02], "N56": [0.28, 4.31, 0.18], "N57": [7.26, 4.31, 7.17], "N58": [1.93, 5.99, 5.39], "N59": [0.84, 1.2, 0.79], "N60": [6.37, 2.37, 9.6], "N61": [6.18, 3.52, 4.22], "N62": [-0.07, 8.85, 1.8], "N63": [8.71, -0.05, 10.26], "N64": [1.57, 9.09, 4.64], "O65": [4.05, 1.11, 0.27], "O66": [1.88, 3.29, 7.37], "O67": [5.08, 3.45, 1.61], "O68": [7.68, 0.53, 4.61], "O69": [6.18, 9.21, 5.92], "O70": [4.01, 10.74, 5.91], "O71": [8.46, 3.96, 2.39], "O72": [9.21, 0.36, 2.44], "O73": [1.53, 0.82, 3.41], "O74": [4.01, 7.81, 5.34], "O75": [1.78, 0.65, 6.67], "O76": [6.71, 6.66, 5.12], "O77": [5.5, 5.04, 9.3], "O78": [10.02, 6.49, 8.78], "O79": [7.69, 8.11, 1.38], "O80": [3.37, 2.87, 5.1], "O81": [7.11, 1.71, 1.76], "O82": [9.13, 1.43, 7.29], "O83": [5.59, 9.62, 0.63], "O84": [3.95, 8.03, 9.59], "O85": [6.5, 5.83, 2.6], "O86": [10.93, 1.62, 8.85], "O87": [5.53, 8.53, 3.12], "O88": [6.33, 1.68, 6.46], "O89": [3.89, 5.17, 3.5], "O90": [9.89, 10.2, 5.06], "O91": [8.23, 9.2, 7.74], "O92": [0.24, 4.96, 3.65], "O93": [4.14, 2.42, 7.94], "O94": [1.62, 7.53, 10.26], "O95": [5.42, 7.16, 7.59], "O96": [10.42, 2.67, 2.74], "O97": [10.18, 7.5, 6.08], "O98": [-0.25, 9.47, 8.3], "O99": [6.72, 7.94, 9.44], "O100": [3.24, 3.76, 10.23], "O101": [8.67, 2.87, 5.01], "O102": [8.14, 6.7, 7.09], "O103": [2.55, 10.19, 9.34], "O104": [8.51, 4.61, 9.43], "O105": [8.79, 5.36, 4.62], "O106": [0.13, 2.18, 5.47], "O107": [5.47, 10.18, 8.47], "O108": [4.74, 5.15, 6.16], "O109": [8.63, 8.07, 3.82], "O110": [5.2, 0.76, 3.4], "O111": [9.16, 2.33, 0.44], "O112": [2.15, 3.59, 2.28]}}, "gap_in_hse06_ev": 4.9, "gap_in_r2scan_ev": 3.96, "levels": [{"charges": "0/−1", "above_valence_edge_in_hse06_ev": 5.27, "below_conduction_edge_in_hse06_ev": -0.37, "above_valence_edge_in_r2scan_ev": 4.5, "notes_on_hse06": ["Here it lies above the conduction edge, so charge −1 is at best metastable."]}, {"charges": "−1/−2", "above_valence_edge_in_hse06_ev": 3.56, "below_conduction_edge_in_hse06_ev": 1.34, "above_valence_edge_in_r2scan_ev": 2.93}, {"charges": "0/−2", "above_valence_edge_in_hse06_ev": 4.41, "below_conduction_edge_in_hse06_ev": 0.48, "above_valence_edge_in_r2scan_ev": 3.72}], "vertical_levels": [{"from_charge": "−1", "to_charge": "0", "above_valence_edge_in_hse06_ev": 3.49, "below_conduction_edge_in_hse06_ev": 1.41}, {"from_charge": "−2", "to_charge": "−1", "above_valence_edge_in_hse06_ev": 2.16, "below_conduction_edge_in_hse06_ev": 2.74}], "u_by_charge_in_hse06_ev": {"−1": -1.71}, "states_in_hse06": [{"charge": "0", "unpaired_electrons": 0, "lowest_of_the_charges_tried_at_fermi_levels": "below 4.41 eV", "unpaired_electrons_tried_in_either_method": [0], "starts": {"HSE06": 1, "r²SCAN": 3}, "largest_force_ev_per_angstrom": 0.027}, {"charge": "−1", "unpaired_electrons": 1, "carriers": "bound", "correction_included_in_hse06_ev": 0.21, "shortest_new_or_shortened_unbridged_contacts_between_the_films_cations": ["Al11–Al16 at 2.86 Å"], "atoms_with_most_spin": [{"atom": "Al11", "spin": 0.32, "bonds": "O at 1.79, N at 1.91, O at 1.95, N at 2.19, Al at 2.87 Å"}, {"atom": "Al16", "spin": 0.19, "bonds": "O at 1.80, O at 1.84, N at 1.89, O at 1.90, Al at 2.87 Å"}], "other_minima": [{"uncorrected_energy_over_this_in_hse06_ev": 0.07, "unpaired_electrons": 1}], "unpaired_electrons_tried_in_either_method": [1], "starts": {"HSE06": 6, "r²SCAN": 11}, "largest_force_ev_per_angstrom": 0.024, "relaxed_positions_of_atoms_that_moved_over_0.15_angstrom": {"Al11": [2.14, 4.6, 0.82], "Al16": [4.72, 5.19, 1.91], "N50": [1.96, 6.43, 2.0], "O77": [5.58, 5.09, 9.42], "O100": [3.18, 3.51, 10.13]}}, {"charge": "−2", "unpaired_electrons": 0, "carriers": "bound", "lowest_of_the_charges_tried_at_fermi_levels": "above 4.41 eV", "correction_included_in_hse06_ev": 0.69, "shortest_new_or_shortened_unbridged_contacts_between_the_films_cations": ["Al11–Al16 at 2.46 Å"], "trapped_pairs": [{"what": "a pair of electrons", "mainly_on": [{"atom": "Al11", "share": 0.3, "bonds": "O at 1.81, O at 1.83, N at 1.85, Al at 2.46 Å"}, {"atom": "Al16", "share": 0.26, "bonds": "O at 1.80, O at 1.88, N at 1.88, Al at 2.46 Å"}]}], "unpaired_electrons_tried_in_either_method": [0], "starts": {"HSE06": 1, "r²SCAN": 22}, "largest_force_ev_per_angstrom": 0.028, "relaxed_positions_of_atoms_that_moved_over_0.15_angstrom": {"Al2": [0.98, 1.78, 2.24], "Al10": [2.48, 0.69, 0.52], "Al11": [2.18, 4.02, 0.59], "Al12": [1.51, 9.16, 2.95], "Al16": [4.03, 5.12, 1.78], "Al19": [2.41, 7.4, 8.91], "Al22": [10.35, 4.39, 2.11], "Al30": [1.95, 5.88, 3.77], "Al31": [10.03, 5.33, 10.21], "Al34": [10.81, 2.24, 10.36], "Al35": [1.02, 7.78, 5.9], "Al37": [3.53, 6.53, 6.57], "Al39": [8.89, 7.34, 2.24], "Al42": [3.24, 1.84, 6.32], "Al43": [3.08, 7.74, 1.1], "Al44": [1.4, 10.04, 8.13], "Al45": [0.51, 7.33, 1.32], "Al46": [9.85, 10.09, 1.03], "Al47": [3.38, 3.99, 8.21], "Al48": [5.27, 6.83, 9.69], "N50": [1.9, 7.24, 2.53], "N52": [2.12, 8.44, 7.39], "N53": [4.73, 6.7, 1.05], "N54": [2.97, 9.59, 1.65], "N56": [0.38, 4.15, 0.16], "N58": [1.87, 6.16, 5.6], "N59": [0.59, 0.91, 0.64], "N61": [6.19, 3.68, 4.18], "N62": [-0.39, 8.79, 1.94], "N64": [1.58, 9.12, 4.82], "O65": [4.25, 1.1, 0.16], "O66": [1.96, 3.38, 7.21], "O71": [8.58, 3.94, 2.47], "O73": [1.4, 0.62, 3.38], "O77": [5.62, 5.14, 9.33], "O80": [3.47, 2.81, 4.94], "O85": [7.26, 6.21, 2.57], "O86": [11.06, 1.62, 8.76], "O89": [3.67, 5.23, 3.54], "O92": [0.42, 4.88, 3.64], "O93": [4.25, 2.44, 7.69], "O94": [1.66, 7.44, 10.5], "O100": [3.39, 3.51, 9.88], "O103": [2.53, 10.33, 9.43], "O108": [4.63, 5.1, 6.26], "O112": [2.41, 2.41, 1.45]}}]}